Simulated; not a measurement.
{"material": "amorphous Sr₀.₆Zr₀.₄O₁.₀₂N₀.₂₅ on GaN", "family": "amorphous insulators on GaN and silicon carbide", "design": {"channel": "GaN", "host": "Sr", "guest": "Zr", "share": 0.4, "nitrogen": 0.2}, "what": "one periodic stack of amorphous Sr₀.₆Zr₀.₄O₁.₀₂N₀.₂₅ and GaN(0001), with two interfaces", "formula": "Ga120Sr29Zr19H18N134O55", "method": "Quenched from the melt with the learned potential PET-MAD, and partly relaxed in r²SCAN with the channel's inner planes held. The barriers use this stack's line-up, HSE06 edges for the channel, and dielectric-dependent PBE0 edges for the vibrating glass. The channel is two mirrored halves, whose backs are capped with hydrogen and face each other across a gap.", "check_against_measurements": {"summary": "Barriers for holes were compared with 18 photoemission values from three groups, mostly of simple oxides on GaN. A change of insulator within one group's values was 0.63 eV off, against 1.03 eV for predicting no change, but among the metal oxides alone it was hardly better than predicting no change. Barriers for electrons failed the same check (1.6 eV off, no better than no change), and oxynitrides, the interface's own dipole and the other properties are unchecked.", "properties": {"barrier for holes": {"bar": "missed, with an error in a change of 0.63 eV, where 0.5 was allowed and predicting no change gives 1.03", "least_change_taken_as_resolved": "0.65 eV"}}, "failed": {"barrier for electrons": "an error in a change of 1.63 eV, against a bar of 0.50 and 1.60 for predicting no change"}}, "known_limit": "Against 12 measured cases on GaN and SiC, ten of this method's conduction edges were within about 0.8 eV, as often high as low. MgO's was about 3 eV too low, and that of an oxide of Al and Ti 1.5 eV too high. So a change in the barrier for electrons between insulators was no better than predicting none.", "caveats": ["By our own rule, a cell is partly crystallised if its cations' strongest Bragg peak is over half a perfect crystal's. Glassy ones have 0.15 to 0.4 of it, and some lie between.", "The hybrid's gaps of these glasses can miss those of real films by about 2 eV either way. Silica's is 9.9 eV against a measured 8.9 (Afanas'ev and Stesmans, 2000), and MgO's barriers on GaN are 2.3 eV for holes and 0.1 for electrons, against a measured 1.2 and 2.8 (Supardan and colleagues, 2019)."], "quench_ps": 13.8, "partly_crystallised": false, "strongest_bragg_peak_of_the_cations": 0.277, "barriers_ev": {"electrons": 1.637, "holes": -0.975}, "r2scan_gap_at_one_k_point_ev": 0.837, "largest_force_left_ev_angstrom": 0.088, "structure_from_learned_potential": {"lattice_angstrom": [[9.567, 5.524, 0.0], [-9.567, 5.524, 0.0], [0.0, 0.0, 51.368]], "sites_fractional": [["Ga", 0.9959, 0.5014, 0.5463], ["Ga", 0.167, 0.8347, 0.5354], ["Ga", 0.9989, 0.0031, 0.5477], ["Ga", 0.1721, 0.3391, 0.5501], ["Ga", 0.3298, 0.6747, 0.5475], ["Ga", 0.3253, 0.1612, 0.5492], ["Ga", 0.4985, 0.5014, 0.539], ["Ga", 0.6629, 0.8319, 0.5474], ["Ga", 0.5023, 0.0038, 0.5476], ["Ga", 0.6566, 0.3347, 0.5499], ["Ga", 0.8359, 0.6694, 0.5478], ["Ga", 0.8322, 0.1689, 0.5398], ["N", 0.1624, 0.6645, 0.5317], ["N", 0.3361, 0.0032, 0.5331], ["N", 0.1652, 0.1707, 0.5353], ["N", 0.3324, 0.5068, 0.5343], ["N", 0.4995, 0.8364, 0.5342], ["N", 0.4906, 0.3288, 0.534], ["N", 0.6688, 0.6679, 0.5335], ["N", 0.8301, 0.9993, 0.5338], ["N", 0.6667, 0.174, 0.5341], ["N", 0.8257, 0.4978, 0.5348], ["N", 0.9991, 0.8373, 0.5329], ["N", 0.0036, 0.3353, 0.5346], ["Ga", 0.1664, 0.6637, 0.4941], ["Ga", 0.3371, 0.0039, 0.4947], ["Ga", 0.167, 0.1677, 0.4969], ["Ga", 0.331, 0.5005, 0.4955], ["Ga", 0.4999, 0.8337, 0.4963], ["Ga", 0.4992, 0.3307, 0.4955], ["Ga", 0.6688, 0.6685, 0.4951], ["Ga", 0.833, 0.9985, 0.4953], ["Ga", 0.6653, 0.1681, 0.4955], ["Ga", 0.8316, 0.4992, 0.4966], ["Ga", 0.9967, 0.8337, 0.4946], ["Ga", 0.0026, 0.335, 0.4956], ["N", 0.0, 0.5, 0.4832], ["N", 0.1667, 0.8333, 0.4832], ["N", 0.0, 0.0, 0.4832], ["N", 0.1667, 0.3333, 0.4832], ["N", 0.3333, 0.6667, 0.4832], ["N", 0.3333, 0.1667, 0.4832], ["N", 0.5, 0.5, 0.4832], ["N", 0.6667, 0.8333, 0.4832], ["N", 0.5, 0.0, 0.4832], ["N", 0.6667, 0.3333, 0.4832], ["N", 0.8333, 0.6667, 0.4832], ["N", 0.8333, 0.1667, 0.4832], ["Ga", 0.0, 0.5, 0.4451], ["Ga", 0.1667, 0.8333, 0.4451], ["Ga", 0.0, 0.0, 0.4451], ["Ga", 0.1667, 0.3333, 0.4451], ["Ga", 0.3333, 0.6667, 0.4451], ["Ga", 0.3333, 0.1667, 0.4451], ["Ga", 0.5, 0.5, 0.4451], ["Ga", 0.6667, 0.8333, 0.4451], ["Ga", 0.5, 0.0, 0.4451], ["Ga", 0.6667, 0.3333, 0.4451], ["Ga", 0.8333, 0.6667, 0.4451], ["Ga", 0.8333, 0.1667, 0.4451], ["N", 0.1667, 0.6667, 0.4326], ["N", 0.3333, 1.0, 0.4326], ["N", 0.1667, 0.1667, 0.4326], ["N", 0.3333, 0.5, 0.4326], ["N", 0.5, 0.8333, 0.4326], ["N", 0.5, 0.3333, 0.4326], ["N", 0.6667, 0.6667, 0.4326], ["N", 0.8333, 1.0, 0.4326], ["N", 0.6667, 0.1667, 0.4326], ["N", 0.8333, 0.5, 0.4326], ["N", 0.0, 0.8333, 0.4326], ["N", 1.0, 0.3333, 0.4326], ["Ga", 0.1667, 0.6667, 0.3945], ["Ga", 0.3333, 1.0, 0.3945], ["Ga", 0.1667, 0.1667, 0.3945], ["Ga", 0.3333, 0.5, 0.3945], ["Ga", 0.5, 0.8333, 0.3945], ["Ga", 0.5, 0.3333, 0.3945], ["Ga", 0.6667, 0.6667, 0.3945], ["Ga", 0.8333, 1.0, 0.3945], ["Ga", 0.6667, 0.1667, 0.3945], ["Ga", 0.8333, 0.5, 0.3945], ["Ga", 0.0, 0.8333, 0.3945], ["Ga", 1.0, 0.3333, 0.3945], ["N", 0.0, 0.5, 0.3821], ["N", 0.1667, 0.8333, 0.3821], ["N", 0.0, 0.0, 0.3821], ["N", 0.1667, 0.3333, 0.3821], ["N", 0.3333, 0.6667, 0.3821], ["N", 0.3333, 0.1667, 0.3821], ["N", 0.5, 0.5, 0.3821], ["N", 0.6667, 0.8333, 0.3821], ["N", 0.5, 0.0, 0.3821], ["N", 0.6667, 0.3333, 0.3821], ["N", 0.8333, 0.6667, 0.3821], ["N", 0.8333, 0.1667, 0.3821], ["Ga", 0.0, 0.5, 0.344], ["Ga", 0.1667, 0.8333, 0.344], ["Ga", 0.0, 0.0, 0.344], ["Ga", 0.1667, 0.3333, 0.344], ["Ga", 0.3333, 0.6667, 0.344], ["Ga", 0.3333, 0.1667, 0.344], ["Ga", 0.5, 0.5, 0.344], ["Ga", 0.6667, 0.8333, 0.344], ["Ga", 0.5, 0.0, 0.344], ["Ga", 0.6667, 0.3333, 0.344], ["Ga", 0.8333, 0.6667, 0.344], ["Ga", 0.8333, 0.1667, 0.344], ["N", 0.1667, 0.6667, 0.3315], ["N", 0.3333, 1.0, 0.3315], ["N", 0.1667, 0.1667, 0.3315], ["N", 0.3333, 0.5, 0.3315], ["N", 0.5, 0.8333, 0.3315], ["N", 0.5, 0.3333, 0.3315], ["N", 0.6667, 0.6667, 0.3315], ["N", 0.8333, 1.0, 0.3315], ["N", 0.6667, 0.1667, 0.3315], ["N", 0.8333, 0.5, 0.3315], ["N", 0.0, 0.8333, 0.3315], ["N", 1.0, 0.3333, 0.3315], ["H", 0.3333, 1.0, 0.3117], ["H", 0.1667, 0.1667, 0.3117], ["H", 0.3333, 0.5, 0.3117], ["H", 0.5, 0.8333, 0.3117], ["H", 0.6667, 0.6667, 0.3117], ["H", 0.6667, 0.1667, 0.3117], ["H", 0.8333, 0.5, 0.3117], ["H", 0.0, 0.8333, 0.3117], ["H", 1.0, 0.3333, 0.3117], ["Ga", 0.9881, 0.4929, 0.9997], ["Ga", 0.1696, 0.8519, 0.9976], ["Ga", 0.9996, 0.0037, 0.0114], ["Ga", 0.163, 0.3268, 0.9962], ["Ga", 0.3337, 0.671, 0.9959], ["Ga", 0.3369, 0.1682, 0.0084], ["Ga", 0.5053, 0.486, 0.997], ["Ga", 0.6698, 0.8308, 0.9972], ["Ga", 0.5068, 0.0051, 0.9985], ["Ga", 0.6517, 0.3487, 0.996], ["Ga", 0.8401, 0.6713, 0.9978], ["Ga", 0.8325, 0.1743, 0.007], ["N", 0.1612, 0.6709, 0.009], ["N", 0.3389, 0.0009, 0.0134], ["N", 0.1692, 0.17, 0.014], ["N", 0.3347, 0.4975, 0.0083], ["N", 0.5037, 0.8351, 0.0107], ["N", 0.4964, 0.3317, 0.017], ["N", 0.6679, 0.6645, 0.0107], ["N", 0.8305, 0.0037, 0.0134], ["N", 0.6673, 0.1797, 0.0113], ["N", 0.8266, 0.5004, 0.0117], ["N", 0.0014, 0.8373, 0.0138], ["N", 0.0052, 0.3359, 0.0133], ["Ga", 0.1666, 0.6671, 0.0488], ["Ga", 0.3338, 0.9975, 0.0514], ["Ga", 0.1692, 0.1709, 0.0528], ["Ga", 0.3351, 0.5005, 0.0483], ["Ga", 0.5, 0.8326, 0.0492], ["Ga", 0.5024, 0.3358, 0.0531], ["Ga", 0.6667, 0.6656, 0.0491], ["Ga", 0.8287, 0.9985, 0.0525], ["Ga", 0.6636, 0.169, 0.0504], ["Ga", 0.8315, 0.4993, 0.0497], ["Ga", 0.9999, 0.8289, 0.0517], ["Ga", 0.0031, 0.336, 0.0513], ["N", 0.0, 0.5, 0.063], ["N", 0.1667, 0.8333, 0.063], ["N", 0.0, 0.0, 0.063], ["N", 0.1667, 0.3333, 0.063], ["N", 0.3333, 0.6667, 0.063], ["N", 0.3333, 0.1667, 0.063], ["N", 0.5, 0.5, 0.063], ["N", 0.6667, 0.8333, 0.063], ["N", 0.5, 0.0, 0.063], ["N", 0.6667, 0.3333, 0.063], ["N", 0.8333, 0.6667, 0.063], ["N", 0.8333, 0.1667, 0.063], ["Ga", 0.0, 0.5, 0.1011], ["Ga", 0.1667, 0.8333, 0.1011], ["Ga", 0.0, 0.0, 0.1011], ["Ga", 0.1667, 0.3333, 0.1011], ["Ga", 0.3333, 0.6667, 0.1011], ["Ga", 0.3333, 0.1667, 0.1011], ["Ga", 0.5, 0.5, 0.1011], ["Ga", 0.6667, 0.8333, 0.1011], ["Ga", 0.5, 0.0, 0.1011], ["Ga", 0.6667, 0.3333, 0.1011], ["Ga", 0.8333, 0.6667, 0.1011], ["Ga", 0.8333, 0.1667, 0.1011], ["N", 0.1667, 0.6667, 0.1136], ["N", 0.3333, 1.0, 0.1136], ["N", 0.1667, 0.1667, 0.1136], ["N", 0.3333, 0.5, 0.1136], ["N", 0.5, 0.8333, 0.1136], ["N", 0.5, 0.3333, 0.1136], ["N", 0.6667, 0.6667, 0.1136], ["N", 0.8333, 1.0, 0.1136], ["N", 0.6667, 0.1667, 0.1136], ["N", 0.8333, 0.5, 0.1136], ["N", 0.0, 0.8333, 0.1136], ["N", 1.0, 0.3333, 0.1136], ["Ga", 0.1667, 0.6667, 0.1517], ["Ga", 0.3333, 1.0, 0.1517], ["Ga", 0.1667, 0.1667, 0.1517], ["Ga", 0.3333, 0.5, 0.1517], ["Ga", 0.5, 0.8333, 0.1517], ["Ga", 0.5, 0.3333, 0.1517], ["Ga", 0.6667, 0.6667, 0.1517], ["Ga", 0.8333, 1.0, 0.1517], ["Ga", 0.6667, 0.1667, 0.1517], ["Ga", 0.8333, 0.5, 0.1517], ["Ga", 0.0, 0.8333, 0.1517], ["Ga", 1.0, 0.3333, 0.1517], ["N", 0.0, 0.5, 0.1641], ["N", 0.1667, 0.8333, 0.1641], ["N", 0.0, 0.0, 0.1641], ["N", 0.1667, 0.3333, 0.1641], ["N", 0.3333, 0.6667, 0.1641], ["N", 0.3333, 0.1667, 0.1641], ["N", 0.5, 0.5, 0.1641], ["N", 0.6667, 0.8333, 0.1641], ["N", 0.5, 0.0, 0.1641], ["N", 0.6667, 0.3333, 0.1641], ["N", 0.8333, 0.6667, 0.1641], ["N", 0.8333, 0.1667, 0.1641], ["Ga", 0.0, 0.5, 0.2022], ["Ga", 0.1667, 0.8333, 0.2022], ["Ga", 0.0, 0.0, 0.2022], ["Ga", 0.1667, 0.3333, 0.2022], ["Ga", 0.3333, 0.6667, 0.2022], ["Ga", 0.3333, 0.1667, 0.2022], ["Ga", 0.5, 0.5, 0.2022], ["Ga", 0.6667, 0.8333, 0.2022], ["Ga", 0.5, 0.0, 0.2022], ["Ga", 0.6667, 0.3333, 0.2022], ["Ga", 0.8333, 0.6667, 0.2022], ["Ga", 0.8333, 0.1667, 0.2022], ["N", 0.1667, 0.6667, 0.2147], ["N", 0.3333, 1.0, 0.2147], ["N", 0.1667, 0.1667, 0.2147], ["N", 0.3333, 0.5, 0.2147], ["N", 0.5, 0.8333, 0.2147], ["N", 0.5, 0.3333, 0.2147], ["N", 0.6667, 0.6667, 0.2147], ["N", 0.8333, 1.0, 0.2147], ["N", 0.6667, 0.1667, 0.2147], ["N", 0.8333, 0.5, 0.2147], ["N", 0.0, 0.8333, 0.2147], ["N", 1.0, 0.3333, 0.2147], ["H", 0.3333, 1.0, 0.2346], ["H", 0.1667, 0.1667, 0.2346], ["H", 0.3333, 0.5, 0.2346], ["H", 0.5, 0.8333, 0.2346], ["H", 0.6667, 0.6667, 0.2346], ["H", 0.6667, 0.1667, 0.2346], ["H", 0.8333, 0.5, 0.2346], ["H", 0.0, 0.8333, 0.2346], ["H", 1.0, 0.3333, 0.2346], ["Sr", 0.5775, 0.9049, 0.9349], ["Zr", 0.2466, 0.2254, 0.7928], ["O", 0.5263, 0.0384, 0.964], ["Sr", 0.4975, 0.8424, 0.61], ["N", 0.8611, 0.2691, 0.6762], ["N", 0.8904, 0.6993, 0.8448], ["O", 0.6474, 0.7759, 0.6911], ["N", 0.3079, 0.606, 0.7287], ["Zr", 0.3, 0.2194, 0.6784], ["Zr", 0.5998, 0.9514, 0.837], ["O", 0.0871, 0.6326, 0.6286], ["O", 0.8664, 0.6965, 0.5825], ["O", 0.9323, 0.9037, 0.9052], ["O", 0.3722, 0.0849, 0.6849], ["O", 0.5509, 0.588, 0.8506], ["O", 0.9931, 0.8623, 0.6313], ["Sr", 0.5544, 0.2285, 0.817], ["O", 0.6596, 0.8089, 0.5821], ["O", 0.2907, 0.0921, 0.775], ["N", 0.6069, 0.7286, 0.7542], ["Sr", 0.4214, 0.095, 0.7329], ["O", 0.6529, 0.1976, 0.6315], ["O", 0.0137, 0.8066, 0.7911], ["Zr", 0.9854, 0.7737, 0.8829], ["Zr", 0.9825, 0.3072, 0.9424], ["O", 0.9904, 0.4291, 0.8679], ["O", 0.7234, 0.1371, 0.8192], ["O", 0.1105, 0.4785, 0.922], ["O", 0.0419, 0.1687, 0.7969], ["N", 0.1347, 0.7348, 0.896], ["Sr", 0.9582, 0.2969, 0.8304], ["O", 0.9941, 0.4886, 0.7419], ["Sr", 0.7868, 0.5082, 0.7457], ["O", 0.6902, 0.6567, 0.6267], ["Zr", 0.9924, 0.4839, 0.6609], ["Sr", 0.1289, 0.8214, 0.5974], ["O", 0.433, 0.0501, 0.9004], ["N", 0.7927, 0.5834, 0.8949], ["O", 0.3553, 0.7018, 0.7865], ["N", 0.9971, 0.3503, 0.6281], ["O", 0.2279, 0.8322, 0.7406], ["Sr", 0.1222, 0.1536, 0.6169], ["O", 0.6824, 0.8671, 0.8121], ["O", 0.8709, 0.7344, 0.7213], ["N", 0.3497, 0.7337, 0.8673], ["O", 0.1566, 0.9556, 0.865], ["Zr", 0.8575, 0.0251, 0.8891], ["N", 0.115, 0.2622, 0.9614], ["Sr", 0.3918, 0.6273, 0.6779], ["Zr", 0.1635, 0.5647, 0.8845], ["Zr", 0.4882, 0.6753, 0.8785], ["O", 0.9012, 0.7052, 0.9641], ["O", 0.3051, 0.1193, 0.5838], ["O", 0.7237, 0.8531, 0.9631], ["Zr", 0.7039, 0.5439, 0.8601], ["Sr", 0.203, 0.8664, 0.6604], ["O", 0.6114, 0.3348, 0.5843], ["O", 0.0161, 0.5192, 0.8068], ["Sr", 0.7717, 0.3231, 0.8916], ["Zr", 0.3207, 0.9135, 0.8728], ["Sr", 0.7607, 0.0334, 0.7758], ["O", 0.9375, 0.4276, 0.9657], ["O", 0.1112, 0.1576, 0.6654], ["Zr", 0.1599, 0.519, 0.6072], ["Zr", 0.8234, 0.1782, 0.6405], ["O", 0.1867, 0.9271, 0.9644], ["N", 0.1507, 0.6379, 0.6829], ["N", 0.4277, 0.9792, 0.8361], ["O", 0.8845, 0.0098, 0.7358], ["O", 0.0074, 0.5139, 0.5809], ["O", 0.2055, 0.3721, 0.5852], ["O", 0.3374, 0.4092, 0.7765], ["O", 0.3388, 0.5912, 0.6299], ["Sr", 0.8176, 0.4917, 0.6099], ["O", 0.5355, 0.6797, 0.9161], ["Sr", 0.1031, 0.6787, 0.9452], ["Zr", 0.4462, 0.7707, 0.7527], ["O", 0.9902, 0.1256, 0.8597], ["Sr", 0.977, 0.9558, 0.951], ["Sr", 0.0077, 0.199, 0.7039], ["O", 0.3014, 0.4776, 0.8872], ["Sr", 0.4619, 0.4718, 0.6175], ["N", 0.8461, 0.1479, 0.9177], ["Sr", 0.5428, 0.6154, 0.8005], ["Sr", 0.9342, 0.9354, 0.8253], ["Sr", 0.4263, 0.4374, 0.7304], ["Sr", 0.274, 0.8724, 0.7947], ["O", 0.7222, 0.5108, 0.7947], ["O", 0.8031, 0.99, 0.628], ["O", 0.3884, 0.2389, 0.6351], ["Sr", 0.3314, 0.4962, 0.9373], ["O", 0.3493, 0.9487, 0.6241], ["Zr", 0.9136, 0.6223, 0.8092], ["N", 0.6645, 0.9101, 0.8729], ["Zr", 0.7439, 0.8138, 0.7246], ["Zr", 0.15, 0.6443, 0.722], ["Zr", 0.467, 0.142, 0.6096], ["Sr", 0.6353, 0.291, 0.678], ["Sr", 0.7009, 0.6218, 0.9371], ["O", 0.5209, 0.0316, 0.582], ["O", 0.5391, 0.9822, 0.7562], ["Sr", 0.3984, 0.1163, 0.9434], ["O", 0.3002, 0.6937, 0.5815], ["N", 0.5573, 0.404, 0.9672], ["Sr", 0.2414, 0.2189, 0.8676], ["O", 0.666, 0.3529, 0.8543], ["O", 0.3292, 0.6827, 0.9606], ["O", 0.3399, 0.2571, 0.8262], ["O", 0.4222, 0.4275, 0.6808], ["O", 0.9841, 0.9891, 0.5825], ["Sr", 0.8098, 0.7162, 0.667], ["Zr", 0.8249, 0.8354, 0.6075], ["Sr", 0.0729, 0.9364, 0.7465], ["O", 0.2318, 0.2002, 0.717], ["O", 0.8265, 0.5094, 0.66], ["O", 0.5876, 0.3403, 0.7249], ["Sr", 0.1531, 0.4791, 0.7743]]}, "structure_after_r2scan": {"lattice_angstrom": [[9.567, 5.524, 0.0], [-9.567, 5.524, 0.0], [0.0, 0.0, 51.368]], "sites_fractional": [["Ga", 0.997, 0.4992, 0.5469], ["Ga", 0.168, 0.8345, 0.5362], ["Ga", 0.9993, 0.0009, 0.548], ["Ga", 0.1717, 0.335, 0.5499], ["Ga", 0.3306, 0.6714, 0.5479], ["Ga", 0.3271, 0.1591, 0.5496], ["Ga", 0.4992, 0.4999, 0.5405], ["Ga", 0.664, 0.8291, 0.5479], ["Ga", 0.5035, 0.9999, 0.5476], ["Ga", 0.6584, 0.3313, 0.5497], ["Ga", 0.8365, 0.6663, 0.5477], ["Ga", 0.8324, 0.1666, 0.5406], ["N", 0.1633, 0.664, 0.5322], ["N", 0.338, 0.0016, 0.5331], ["N", 0.1664, 0.1675, 0.5351], ["N", 0.3328, 0.504, 0.5343], ["N", 0.5003, 0.8326, 0.5341], ["N", 0.4921, 0.328, 0.5343], ["N", 0.6695, 0.6652, 0.5335], ["N", 0.8304, 0.9976, 0.5339], ["N", 0.6671, 0.171, 0.5338], ["N", 0.8274, 0.4954, 0.5346], ["N", 0.9996, 0.8356, 0.5328], ["N", 0.0036, 0.333, 0.5345], ["Ga", 0.1664, 0.6637, 0.4946], ["Ga", 0.3373, 0.0037, 0.4951], ["Ga", 0.1671, 0.1673, 0.4972], ["Ga", 0.3316, 0.5004, 0.4959], ["Ga", 0.5001, 0.8332, 0.4966], ["Ga", 0.4991, 0.331, 0.496], ["Ga", 0.6684, 0.6678, 0.4955], ["Ga", 0.8328, 0.9983, 0.4957], ["Ga", 0.6656, 0.1679, 0.4958], ["Ga", 0.8318, 0.4989, 0.4969], ["Ga", 0.997, 0.8336, 0.4949], ["Ga", 0.0023, 0.3345, 0.496], ["N", 0.0, 0.5, 0.4832], ["N", 0.1667, 0.8333, 0.4832], ["N", 0.0, 0.0, 0.4832], ["N", 0.1667, 0.3333, 0.4832], ["N", 0.3333, 0.6667, 0.4832], ["N", 0.3333, 0.1667, 0.4832], ["N", 0.5, 0.5, 0.4832], ["N", 0.6667, 0.8333, 0.4832], ["N", 0.5, 0.0, 0.4832], ["N", 0.6667, 0.3333, 0.4832], ["N", 0.8333, 0.6667, 0.4832], ["N", 0.8333, 0.1667, 0.4832], ["Ga", 0.0, 0.5, 0.4451], ["Ga", 0.1667, 0.8333, 0.4451], ["Ga", 0.0, 0.0, 0.4451], ["Ga", 0.1667, 0.3333, 0.4451], ["Ga", 0.3333, 0.6667, 0.4451], ["Ga", 0.3333, 0.1667, 0.4451], ["Ga", 0.5, 0.5, 0.4451], ["Ga", 0.6667, 0.8333, 0.4451], ["Ga", 0.5, 0.0, 0.4451], ["Ga", 0.6667, 0.3333, 0.4451], ["Ga", 0.8333, 0.6667, 0.4451], ["Ga", 0.8333, 0.1667, 0.4451], ["N", 0.1667, 0.6667, 0.4326], ["N", 0.3333, 1.0, 0.4326], ["N", 0.1667, 0.1667, 0.4326], ["N", 0.3333, 0.5, 0.4326], ["N", 0.5, 0.8333, 0.4326], ["N", 0.5, 0.3333, 0.4326], ["N", 0.6667, 0.6667, 0.4326], ["N", 0.8333, 1.0, 0.4326], ["N", 0.6667, 0.1667, 0.4326], ["N", 0.8333, 0.5, 0.4326], ["N", 0.0, 0.8333, 0.4326], ["N", 1.0, 0.3333, 0.4326], ["Ga", 0.1667, 0.6667, 0.3945], ["Ga", 0.3333, 1.0, 0.3945], ["Ga", 0.1667, 0.1667, 0.3945], ["Ga", 0.3333, 0.5, 0.3945], ["Ga", 0.5, 0.8333, 0.3945], ["Ga", 0.5, 0.3333, 0.3945], ["Ga", 0.6667, 0.6667, 0.3945], ["Ga", 0.8333, 1.0, 0.3945], ["Ga", 0.6667, 0.1667, 0.3945], ["Ga", 0.8333, 0.5, 0.3945], ["Ga", 0.0, 0.8333, 0.3945], ["Ga", 1.0, 0.3333, 0.3945], ["N", 0.0, 0.5, 0.3821], ["N", 0.1667, 0.8333, 0.3821], ["N", 0.0, 0.0, 0.3821], ["N", 0.1667, 0.3333, 0.3821], ["N", 0.3333, 0.6667, 0.3821], ["N", 0.3333, 0.1667, 0.3821], ["N", 0.5, 0.5, 0.3821], ["N", 0.6667, 0.8333, 0.3821], ["N", 0.5, 0.0, 0.3821], ["N", 0.6667, 0.3333, 0.3821], ["N", 0.8333, 0.6667, 0.3821], ["N", 0.8333, 0.1667, 0.3821], ["Ga", 0.0, 0.5, 0.344], ["Ga", 0.1667, 0.8333, 0.344], ["Ga", 0.0, 0.0, 0.344], ["Ga", 0.1667, 0.3333, 0.344], ["Ga", 0.3333, 0.6667, 0.344], ["Ga", 0.3333, 0.1667, 0.344], ["Ga", 0.5, 0.5, 0.344], ["Ga", 0.6667, 0.8333, 0.344], ["Ga", 0.5, 0.0, 0.344], ["Ga", 0.6667, 0.3333, 0.344], ["Ga", 0.8333, 0.6667, 0.344], ["Ga", 0.8333, 0.1667, 0.344], ["N", 0.1667, 0.6667, 0.3315], ["N", 0.3333, 1.0, 0.3315], ["N", 0.1667, 0.1667, 0.3315], ["N", 0.3333, 0.5, 0.3315], ["N", 0.5, 0.8333, 0.3315], ["N", 0.5, 0.3333, 0.3315], ["N", 0.6667, 0.6667, 0.3315], ["N", 0.8333, 1.0, 0.3315], ["N", 0.6667, 0.1667, 0.3315], ["N", 0.8333, 0.5, 0.3315], ["N", 0.0, 0.8333, 0.3315], ["N", 1.0, 0.3333, 0.3315], ["H", 0.3333, 1.0, 0.3117], ["H", 0.1667, 0.1667, 0.3117], ["H", 0.3333, 0.5, 0.3117], ["H", 0.5, 0.8333, 0.3117], ["H", 0.6667, 0.6667, 0.3117], ["H", 0.6667, 0.1667, 0.3117], ["H", 0.8333, 0.5, 0.3117], ["H", 0.0, 0.8333, 0.3117], ["H", 1.0, 0.3333, 0.3117], ["Ga", 0.9875, 0.4886, 0.9993], ["Ga", 0.1695, 0.8472, 0.9973], ["Ga", 0.001, 0.0052, 0.0097], ["Ga", 0.1634, 0.3237, 0.9966], ["Ga", 0.3336, 0.6669, 0.996], ["Ga", 0.3393, 0.1686, 0.0063], ["Ga", 0.5064, 0.4842, 0.9975], ["Ga", 0.6699, 0.8285, 0.9968], ["Ga", 0.5072, 0.0017, 0.9982], ["Ga", 0.652, 0.3457, 0.9959], ["Ga", 0.8407, 0.6688, 0.9978], ["Ga", 0.8335, 0.1738, 0.0058], ["N", 0.1607, 0.6676, 0.0092], ["N", 0.3394, 0.0001, 0.0127], ["N", 0.1717, 0.1686, 0.0143], ["N", 0.3353, 0.4952, 0.0089], ["N", 0.5037, 0.8321, 0.0108], ["N", 0.4976, 0.3297, 0.0171], ["N", 0.6688, 0.6627, 0.0109], ["N", 0.8308, 0.0029, 0.0132], ["N", 0.6673, 0.1772, 0.0113], ["N", 0.8276, 0.4978, 0.0118], ["N", 0.0023, 0.8379, 0.0133], ["N", 0.006, 0.3342, 0.0136], ["Ga", 0.1662, 0.6666, 0.0485], ["Ga", 0.3341, 0.9983, 0.0507], ["Ga", 0.1696, 0.1704, 0.0523], ["Ga", 0.3349, 0.4998, 0.0482], ["Ga", 0.5, 0.8322, 0.049], ["Ga", 0.5017, 0.335, 0.0529], ["Ga", 0.6667, 0.6653, 0.049], ["Ga", 0.8293, 0.9987, 0.0519], ["Ga", 0.6639, 0.169, 0.0499], ["Ga", 0.8314, 0.4989, 0.0495], ["Ga", 0.0, 0.8299, 0.0512], ["Ga", 0.0028, 0.3355, 0.0512], ["N", 0.0, 0.5, 0.063], ["N", 0.1667, 0.8333, 0.063], ["N", 0.0, 0.0, 0.063], ["N", 0.1667, 0.3333, 0.063], ["N", 0.3333, 0.6667, 0.063], ["N", 0.3333, 0.1667, 0.063], ["N", 0.5, 0.5, 0.063], ["N", 0.6667, 0.8333, 0.063], ["N", 0.5, 0.0, 0.063], ["N", 0.6667, 0.3333, 0.063], ["N", 0.8333, 0.6667, 0.063], ["N", 0.8333, 0.1667, 0.063], ["Ga", 0.0, 0.5, 0.1011], ["Ga", 0.1667, 0.8333, 0.1011], ["Ga", 0.0, 0.0, 0.1011], ["Ga", 0.1667, 0.3333, 0.1011], ["Ga", 0.3333, 0.6667, 0.1011], ["Ga", 0.3333, 0.1667, 0.1011], ["Ga", 0.5, 0.5, 0.1011], ["Ga", 0.6667, 0.8333, 0.1011], ["Ga", 0.5, 0.0, 0.1011], ["Ga", 0.6667, 0.3333, 0.1011], ["Ga", 0.8333, 0.6667, 0.1011], ["Ga", 0.8333, 0.1667, 0.1011], ["N", 0.1667, 0.6667, 0.1136], ["N", 0.3333, 1.0, 0.1136], ["N", 0.1667, 0.1667, 0.1136], ["N", 0.3333, 0.5, 0.1136], ["N", 0.5, 0.8333, 0.1136], ["N", 0.5, 0.3333, 0.1136], ["N", 0.6667, 0.6667, 0.1136], ["N", 0.8333, 1.0, 0.1136], ["N", 0.6667, 0.1667, 0.1136], ["N", 0.8333, 0.5, 0.1136], ["N", 0.0, 0.8333, 0.1136], ["N", 1.0, 0.3333, 0.1136], ["Ga", 0.1667, 0.6667, 0.1517], ["Ga", 0.3333, 1.0, 0.1517], ["Ga", 0.1667, 0.1667, 0.1517], ["Ga", 0.3333, 0.5, 0.1517], ["Ga", 0.5, 0.8333, 0.1517], ["Ga", 0.5, 0.3333, 0.1517], ["Ga", 0.6667, 0.6667, 0.1517], ["Ga", 0.8333, 1.0, 0.1517], ["Ga", 0.6667, 0.1667, 0.1517], ["Ga", 0.8333, 0.5, 0.1517], ["Ga", 0.0, 0.8333, 0.1517], ["Ga", 1.0, 0.3333, 0.1517], ["N", 0.0, 0.5, 0.1641], ["N", 0.1667, 0.8333, 0.1641], ["N", 0.0, 0.0, 0.1641], ["N", 0.1667, 0.3333, 0.1641], ["N", 0.3333, 0.6667, 0.1641], ["N", 0.3333, 0.1667, 0.1641], ["N", 0.5, 0.5, 0.1641], ["N", 0.6667, 0.8333, 0.1641], ["N", 0.5, 0.0, 0.1641], ["N", 0.6667, 0.3333, 0.1641], ["N", 0.8333, 0.6667, 0.1641], ["N", 0.8333, 0.1667, 0.1641], ["Ga", 0.0, 0.5, 0.2022], ["Ga", 0.1667, 0.8333, 0.2022], ["Ga", 0.0, 0.0, 0.2022], ["Ga", 0.1667, 0.3333, 0.2022], ["Ga", 0.3333, 0.6667, 0.2022], ["Ga", 0.3333, 0.1667, 0.2022], ["Ga", 0.5, 0.5, 0.2022], ["Ga", 0.6667, 0.8333, 0.2022], ["Ga", 0.5, 0.0, 0.2022], ["Ga", 0.6667, 0.3333, 0.2022], ["Ga", 0.8333, 0.6667, 0.2022], ["Ga", 0.8333, 0.1667, 0.2022], ["N", 0.1667, 0.6667, 0.2147], ["N", 0.3333, 1.0, 0.2147], ["N", 0.1667, 0.1667, 0.2147], ["N", 0.3333, 0.5, 0.2147], ["N", 0.5, 0.8333, 0.2147], ["N", 0.5, 0.3333, 0.2147], ["N", 0.6667, 0.6667, 0.2147], ["N", 0.8333, 1.0, 0.2147], ["N", 0.6667, 0.1667, 0.2147], ["N", 0.8333, 0.5, 0.2147], ["N", 0.0, 0.8333, 0.2147], ["N", 1.0, 0.3333, 0.2147], ["H", 0.3333, 1.0, 0.2346], ["H", 0.1667, 0.1667, 0.2346], ["H", 0.3333, 0.5, 0.2346], ["H", 0.5, 0.8333, 0.2346], ["H", 0.6667, 0.6667, 0.2346], ["H", 0.6667, 0.1667, 0.2346], ["H", 0.8333, 0.5, 0.2346], ["H", 0.0, 0.8333, 0.2346], ["H", 1.0, 0.3333, 0.2346], ["Sr", 0.5817, 0.9017, 0.9318], ["Zr", 0.2523, 0.2048, 0.7923], ["O", 0.5307, 0.0292, 0.9638], ["Sr", 0.5005, 0.8299, 0.6106], ["N", 0.8658, 0.2516, 0.6754], ["N", 0.9067, 0.6814, 0.8448], ["O", 0.6502, 0.7509, 0.6907], ["N", 0.3093, 0.5921, 0.7289], ["Zr", 0.3045, 0.197, 0.6788], ["Zr", 0.605, 0.9292, 0.8364], ["O", 0.0894, 0.6191, 0.6291], ["O", 0.8711, 0.6897, 0.582], ["O", 0.9362, 0.885, 0.9054], ["O", 0.3809, 0.0666, 0.6853], ["O", 0.561, 0.5694, 0.8508], ["O", 0.9985, 0.8507, 0.6297], ["Sr", 0.5593, 0.2081, 0.8181], ["O", 0.6611, 0.7985, 0.5821], ["O", 0.3014, 0.0746, 0.7752], ["N", 0.609, 0.6924, 0.7533], ["Sr", 0.4302, 0.0745, 0.7331], ["O", 0.6564, 0.1852, 0.631], ["O", 0.0197, 0.7858, 0.7908], ["Zr", 0.9956, 0.7571, 0.8828], ["Zr", 0.9839, 0.2921, 0.9426], ["O", 0.0024, 0.4045, 0.8675], ["O", 0.7297, 0.1153, 0.8195], ["O", 0.1138, 0.4602, 0.9223], ["O", 0.0459, 0.1411, 0.7964], ["N", 0.139, 0.7095, 0.8955], ["Sr", 0.9666, 0.2745, 0.8296], ["O", 0.9969, 0.4819, 0.7432], ["Sr", 0.786, 0.4944, 0.746], ["O", 0.7011, 0.6458, 0.6271], ["Zr", 0.995, 0.4687, 0.6609], ["Sr", 0.1319, 0.7983, 0.5975], ["O", 0.4445, 0.0061, 0.9029], ["N", 0.7993, 0.5671, 0.8948], ["O", 0.3624, 0.6805, 0.7866], ["N", 0.0031, 0.338, 0.6279], ["O", 0.2295, 0.8223, 0.7405], ["Sr", 0.1336, 0.1381, 0.6166], ["O", 0.6856, 0.8444, 0.8111], ["O", 0.8785, 0.7183, 0.7208], ["N", 0.3572, 0.7096, 0.8672], ["O", 0.1725, 0.9445, 0.8681], ["Zr", 0.8649, 0.0069, 0.8886], ["N", 0.1121, 0.2457, 0.9628], ["Sr", 0.391, 0.6185, 0.6794], ["Zr", 0.1731, 0.543, 0.8844], ["Zr", 0.499, 0.6575, 0.8786], ["O", 0.9025, 0.695, 0.9644], ["O", 0.3078, 0.1102, 0.5836], ["O", 0.726, 0.8476, 0.9633], ["Zr", 0.7146, 0.5263, 0.8594], ["Sr", 0.2082, 0.853, 0.6602], ["O", 0.6167, 0.323, 0.5841], ["O", 0.0222, 0.4954, 0.8067], ["Sr", 0.7903, 0.3144, 0.8915], ["Zr", 0.3304, 0.8898, 0.8728], ["Sr", 0.7692, 0.0174, 0.7754], ["O", 0.9341, 0.4118, 0.966], ["O", 0.1154, 0.1172, 0.6651], ["Zr", 0.1631, 0.5057, 0.6077], ["Zr", 0.8265, 0.1647, 0.6397], ["O", 0.1877, 0.9161, 0.9638], ["N", 0.1485, 0.6229, 0.6835], ["N", 0.4339, 0.959, 0.8365], ["O", 0.8845, 0.988, 0.7355], ["O", 0.0101, 0.5102, 0.5813], ["O", 0.2024, 0.3618, 0.5847], ["O", 0.3393, 0.3872, 0.7756], ["O", 0.34, 0.5825, 0.6307], ["Sr", 0.8175, 0.4844, 0.6104], ["O", 0.5402, 0.6694, 0.9168], ["Sr", 0.1065, 0.6654, 0.9442], ["Zr", 0.4557, 0.7462, 0.7529], ["O", 0.9962, 0.1032, 0.8592], ["Sr", 0.9766, 0.9453, 0.9504], ["Sr", 0.0058, 0.1679, 0.7018], ["O", 0.312, 0.4574, 0.8886], ["Sr", 0.4686, 0.4622, 0.6281], ["N", 0.8545, 0.1309, 0.918], ["Sr", 0.5464, 0.5894, 0.8003], ["Sr", 0.9333, 0.912, 0.8243], ["Sr", 0.4282, 0.4201, 0.7296], ["Sr", 0.2813, 0.8525, 0.794], ["O", 0.7266, 0.4895, 0.7969], ["O", 0.8009, 0.9725, 0.6287], ["O", 0.3926, 0.2184, 0.6358], ["Sr", 0.3381, 0.4835, 0.9378], ["O", 0.3527, 0.936, 0.6233], ["Zr", 0.9231, 0.6014, 0.8089], ["N", 0.6735, 0.8892, 0.8724], ["Zr", 0.7472, 0.7911, 0.7241], ["Zr", 0.1522, 0.6342, 0.7228], ["Zr", 0.4721, 0.1305, 0.6096], ["Sr", 0.6425, 0.2705, 0.6786], ["Sr", 0.7075, 0.6126, 0.9357], ["O", 0.5287, 0.0207, 0.5818], ["O", 0.5485, 0.9578, 0.7548], ["Sr", 0.3961, 0.0939, 0.9413], ["O", 0.302, 0.6864, 0.5819], ["N", 0.5528, 0.3966, 0.9676], ["Sr", 0.2467, 0.2033, 0.8669], ["O", 0.67, 0.3316, 0.8558], ["O", 0.3245, 0.6674, 0.961], ["O", 0.3459, 0.2416, 0.8258], ["O", 0.4127, 0.4096, 0.6778], ["O", 0.981, 0.9863, 0.5825], ["Sr", 0.8259, 0.7071, 0.667], ["Zr", 0.8286, 0.8256, 0.6076], ["Sr", 0.0768, 0.9206, 0.7469], ["O", 0.2346, 0.1834, 0.7165], ["O", 0.8273, 0.4919, 0.6599], ["O", 0.5898, 0.3244, 0.724], ["Sr", 0.158, 0.4609, 0.7733]]}, "definitions": "The barrier for holes is the channel's valence edge less the insulator's, and that for electrons is the insulator's conduction edge less the channel's. By our own rule, the glass's valence edge passes over one filled level for every 20 anions, which in oxides usually puts it 0.2 to 0.7 eV under the highest, and with nitrogen can put it further. Its conduction edge passes over up to as many empty levels that are spread over fewer than ten atoms.", "run_times": ["r²SCAN and HSE06 on the channel's crystal (4 atoms): 11 s on 16 vCPUs (Intel Xeon).", "melt, quench and vibrations of the glass with PET-MAD, 6 runs (102 atoms): 795 to 1,786 s each on 4 vCPUs (AMD EPYC, Intel Xeon).", "r²SCAN relaxation of the glass in the DFT code, 6 runs (102 atoms): 245 to 1,471 s each on 16 vCPUs (AMD EPYC, Intel Xeon).", "levels of the glass in the DFT code, once with HSE06 and twice with dielectric-dependent PBE0, 6 runs (102 atoms): 294 to 560 s each on 16 vCPUs (AMD EPYC, Intel Xeon).", "melt and quench of the insulator on the channel with PET-MAD, 10 runs (285 atoms): 606 to 1,648 s each on 16 vCPUs (AMD EPYC, Intel Xeon).", "r²SCAN relaxation of the stack in the DFT code, 10 runs (375 atoms): 519 to 2,625 s each on 16 vCPUs (AMD EPYC, Intel Xeon)."]}